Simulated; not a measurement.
{"formula": "LiAlO2", "space_group": "P4_12_12", "property": "band gap", "method": {"name": "HSE06, without phonons or spin–orbit coupling, but for the values that name the coupling", "program": "dft"}, "notes": ["The remaining notes are on the crystal's structure and ground state.", "A real form can lie above another if it is made at high pressure or temperature. DFT can also misrank two forms, as r²SCAN puts rutile above anatase, and hcp Co above bcc."], "structure": {"cell": {"a": 5.161, "c": 6.244}, "sites": [["Li", "4a", 0.1864, 0.1864, 0], ["Al", "4a", 0.8245, 0.8245, 0], ["O", "8b", 0.1646, 0.792, 0.9786]], "relaxed_in": "r²SCAN", "starting_structure": "a measured one from the Crystallography Open Database"}, "values": {"band_gap_eV": 6.55, "gap_type": "direct", "valence_top_at": "Γ", "conduction_bottom_at": "Γ", "least_direct_gap_eV": 6.55, "band_gap_with_spin_orbit_eV": 6.55}, "ground_state": {"method": "r²SCAN", "program": "dft", "energy_above_hull_meV_per_atom": 11, "band_gap_eV": 5.5, "magnetic_order": "none"}, "notes_on_the_results": {"notes": ["Spin–orbit coupling doesn't change the gap in r²SCAN on this structure, and so is taken not to change HSE06's.", "The remaining notes are on the crystal's structure and ground state.", "The crystal lies 11 meV per atom above another structure of this formula, a measured one (COD 9009880) in space group R-3m."], "on_the_method": {"known_error": "In our tests on 19 crystals other than halides to which it gave over 6 eV, HSE06 missed the measured gap, mostly an edge of absorption, by 0.65 eV on average, and was usually too narrow."}}, "run_times": {"this_property": ["HSE06 single point (16 atoms, 32 k-points): 13 s on 16 vCPUs (AMD EPYC).", "r²SCAN+SOC single point with band energies (16 atoms, 64 k-points, with a search for the band edges over many further k-points): 18 s on 16 vCPUs (AMD EPYC).", "Together these used 8.3 vCPU-minutes.", "Of these, the runs added for a study of the band edges with spin–orbit coupling (methods run: r²SCAN+SOC) used 4.8 vCPU-minutes.", "A calculation may also rest on runs that weren't added for it."]}}